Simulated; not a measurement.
{"formula": "CaYZn2", "space_group": "Fm-3m", "property": "orbital make-up of the electronic states", "method": {"name": "r²SCAN, with Löwdin's projections of the states", "program": "our DFT code", "known_error": "In our tests on 61 crystals, our DFT code and VASP agreed within 0.05 eV on a centre and 1 point on a share nine times in ten, but another choice of orbitals often changes a share by 10 to 60% of itself, and typically moves a centre by 0.1 eV, or by 0.3 for an early metal's d and 0.7 for a metal's p."}, "notes": ["Our DFT code projects the states on free atoms' orbitals, made orthogonal by Löwdin's method, and our own script averages over energy, so counts and shares are approximate.", "A shell's centre is the mean energy of the middle 80% of its filled states, over all its element's atoms, and its marks are the means around their 10% and 90% points. Its count includes its share of the bonds, so a formally empty shell has one too.", "In our tests against measurement (in arXiv:1505.05245 and arXiv:2007.11150), r²SCAN put the d states of Zn and Cd 1.6 to 3.2 eV too high.", "Energies are from the Fermi level, and states are counted down to −17 eV. A shell may have gaps between its marks, so its centre is a mean and needn't be a level. Weight in a distant band can pull a mark far out, and the centre too.", "Densities of states are of both spins, and are converged to about 5%, except beside narrow peaks and in dips. Those at the Fermi level are averaged over about 0.1 eV, so beside a steep edge they take in its tail.", "The rest of the states lies in shells that aren't named, such as most elements' outer s, or in no orbital, as between the atoms. Most metals' empty p shells aren't projected on, so their neighbours' counts and shares take in part of that weight.", "The empty d shell of Ca is projected on for the shares, and not for the counts.", "The d shells of Ca and Y are wide enough to take in part of the neighbours' states, so their weight in the filled states and at the Fermi level can be too high."], "values": {"filled_shells": {"Y 4d": {"electrons_per_atom": 2.7, "centre_eV": -1.56, "lower_mark_eV": -4.4, "upper_mark_eV": -0.3}, "Zn 3d": {"electrons_per_atom": 10.0, "centre_eV": -7.17, "lower_mark_eV": -7.3, "upper_mark_eV": -7.1}}, "states_at_the_fermi_level_per_eV_per_atom": 0.59, "mean_states_per_eV_per_atom_in_ranges_from_the_fermi_level": {"−1.5 to 0 eV": 0.67, "−0.3 to 0 eV": 0.61, "0 to 0.3 eV": 0.5, "0 to 1.5 eV": 0.53}, "shares_at_the_fermi_level_percent": {"Y 4d": 43, "Ca 3d": 19, "Zn 3d": 1, "the rest": 38}, "states_at_the_fermi_level_per_eV_per_atom_of_its_element": {"Ca 3d": 0.44, "Y 4d": 1.0, "Zn 3d": 0.009}}, "structure": {"cell": {"a": 7.181}, "sites": [["Ca", "4a", 0, 0, 0], ["Y", "4b", 0.5, 0.5, 0.5], ["Zn", "8c", 0.25, 0.25, 0.25]], "relaxed_in": "r²SCAN", "starting_structure": "a calculated one from the Materials Project"}, "ground_state": {"method": "r²SCAN", "program": "our DFT code", "energy_above_hull_meV_per_atom": 29, "magnetic_order": "none"}, "notes_on_the_results": {"notes": ["Within 1.5 eV of the Fermi level the density of states, per eV and atom and averaged over about 0.1 eV, is highest (0.86) at −1.05 eV. It stays above half of that from −1.43 to +0.23 eV. Within 1.5 eV of the Fermi level it is lowest (0.32) at the upper end of that range."]}, "run_times": {"this_property": ["Our DFT code, r²SCAN single point with density of states, 2 runs (4 atoms, 9×9×9 k-mesh, 16×16×16 k-mesh for the density of states): 11 to 12 s each on 4 vCPUs (AMD EPYC).", "Of these, the runs added for the analysis of the shells (methods run: r²SCAN) used 48 vCPU-seconds.", "Of these, the runs added for the analysis of the Fermi level (methods run: r²SCAN) used 44 vCPU-seconds.", "A calculation may also rest on runs that weren't added for it."]}}